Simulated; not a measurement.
{"subject": "A step of wet etching: the Zn–O bond of Zn(OH)(H₂O)₂–OZn(OH)(H₂O)₂, attacked in water by HBr, with 3 further water molecules", "context": "The cluster is a free molecule that stands for one site of an oxide of In, Ga, Zn or Sn, such as IGZO or ITO, with no lattice to hold it. A metal starts with at most four neighbours here, fewer than it has in many solids, and so may react far more easily than its film. Its levels include its uptake of water, which is taken to be fast, so they aren't like for like with a nonmetal's. It can take up only the case's own few waters, which it shares with any second metal, so it may still have too few. The etchant is met in hydrobromic acid. Clusters and etchants are crossed systematically, so this needn't be a workable etch, and one step's rate isn't a film's etch rate.", "cluster_smiles": "[OH][Zn](<-[OH2])(<-[OH2])[O:2][Zn:1]([OH])(<-[OH2])<-[OH2]", "etchant_smiles": "[BrH:3]", "numbered_atoms": "1 is the centre, 2 leaves it, and 3 or an atom like it attacks. Protons on N, O, S and halogens are free to move, so the names are of the starting forms.", "total_charge": 0, "method": {"search": "A learned potential (OrbMol-v2), with a correction for the solvent that we fitted to DFT, searched at random for the complexes, intermediates and saddles, with protons passing directly or by way of the other molecules. It kept only paths on which the named etchant breaks the named bond, though a water may bind the centre too, and which leave the cluster's other bonds whole. So an attack by another of the molecules, on another bond or on a capping group may be faster. It also left out structures with a further bridge to a metal, which can be much lower. Most of that search ran on a quicker network that we taught to copy the potential, which then refined the lowest. A second search tried more of the waters on each metal, and other ways of sharing them and their protons, at the minima and saddles of the likelier paths, and a third did so again at those that then seemed to decide the barrier. DFT converged those that seemed clearly lower, and ωB97M-V chose among them. B3LYP-D4 binds each of a metal's ligands about 10 kJ/mol more weakly than ωB97M-V. That, and its liking for H₃O⁺, were then allowed for in choosing those forms, the paths and the side wells. All structures are closed shells, so no path by way of radicals, or of the solid's own electrons and holes, was searched.", "structures_and_vibrations": "B3LYP-D4 in PySCF, in a C-PCM continuum of water with SMD's radii (but at least 2 Å for metals), then converged the lowest candidates, followed each saddle downhill to both its ends by relaxations in short steps, and gave the vibrations, by differences of its forces. Its basis is def2-SVP on H to F, and def2-TZVP on heavier atoms without the main groups' f functions, with diffuse functions on N, chalcogens and halogens. Every structure, vibration and energy here is from DFT or beyond. ", "energies": "Final energies are single points by PySCF, in the def2-TZVPD basis with density fitting, in SMD's continuum of water at 25 °C, with SMD18's radii for Br and I and at least 2 Å for each metal. Elements past Kr have def2's scalar-relativistic core potentials, and there is no other relativity, no spin–orbit coupling and no counterpoise correction. The second continuum is C-PCM, with 1.2 times the van der Waals radii (1.32 Å for H, and at least 2.4 Å for metals) and no surface tensions. The values in a vacuum are on the same structures. There most ions with two or more negative charges don't bind their last electrons, which only the basis holds in. CCSD(T) is a composite estimate of its basis limit in a vacuum, with ωB97M-V's solvation energy added: Hartree–Fock in quadruple zeta, MP2's correlation extrapolated from triple and quadruple zeta (both by PySCF), and Psi4's DLPNO-CCSD(T) less its local MP2 in triple zeta, with its normal cut-offs, but for a tight one on pairs and looser ones on triples. The bases are jun-cc-pV(n+d)Z for H, B to F and Al to Cl, cc-pwCVnZ for the d block, and aug-cc-pwCVnZ less its highest diffuse shell for the heavier p block, with core potentials from Cu on. The d block's outer cores and the heavier p block's d shells are correlated, and other cores are frozen. On 14 small reactions of ours, the local approximation was 0.014 eV (0.6% of their mean size) from canonical CCSD(T) on average, and at most 0.04 eV (3%), and bound every complex a little too weakly.", "charges_and_bond_orders": "Charges, Wiberg's bond orders (both in intrinsic atomic orbitals) and frontier levels are ωB97M-V's in SMD. Atoms are numbered by their lines in that point's own structure, and angles are in degrees.", "free_energies": "A free energy adds to each method's energy the zero-point and thermal terms of a rigid rotor and harmonic oscillator, with Grimme's free-rotor entropy for soft modes, at 1 mol/L. Each state is the lowest arrangement that was found for it, with no symmetry number or entropy of conformers, so values are for one bond. Changes of conformer and of hydrogen bonds, the moves of protons away from an intermediate's centre or within the reactants' and products' complexes, and a metal's uptake of water are all taken to be fast.", "barriers_and_rates": "The barrier is the largest rise in free energy along the path, from the separate reactants, their complex, or any intermediate that is reached before that rise's top. B3LYP-D4, with estimated thermal terms, judges which minima off the path are so reached. But where such a minimum seemed deep enough to raise the barrier, and its way in lay within about 30 kJ/mol of that top, ωB97M-V at 25 °C settles it for all methods. Every method's barrier is along the path that is lowest by ωB97M-V, which needn't be its own lowest. Rates are Eyring's, with no tunnelling or recrossing. The continuum is that of pure water at 25 °C at every temperature, which is a rough stand-in for a hot or concentrated bath, and its own entropy is counted in the energy. Bringing molecules together costs a gas's entropy here, so a barrier from the separate reactants probably grows too fast with temperature, by roughly 15 kJ/mol in 100 K, and these rates give no reliable activation energy."}, "known_errors": "These calculations missed their check against measurements, in every method. On 31 measured rates of molecules in water, ωB97M-V's barriers are 13 kJ/mol (17%) off on average, which is over a hundredfold in rate. It orders 49 of 53 clearly different pairs of molecules' rates rightly, but its differences are about as far off as the measured ones are large. Against 19 etch rates of Si, Ge and their compounds, each taken as one site's barrier, it's 27 kJ/mol (30%) off, and orders only 16 of 21 clear pairs rightly, so it doesn't predict selectivities. Its 22 activation energies are 30 kJ/mol (51%) too low on average. No molecule tested an oxidation, fluoride's attack on Si, or any bond of Si or Ge but Si–O, and nothing tested HfO₂, ZrO₂, a low-k film or any III–V compound but AlN. For metals, ωB97M-V's barriers are 15 kJ/mol (29%) too low on average for eight exchanges on dissolved Al and Ga. Against nine etch rates of metals' oxides they are 44 (54%) too low, and order only 8 of 14 clear pairs rightly. In our own tests, three new searches in place of the one, with an earlier and less thorough way of following them up, moved 102 barriers by 4 kJ/mol (6%) on average, 13 of them by over 10, and by at most 26. Converging and vibrating the structures again in a triple-zeta basis on every atom moved 21 smaller cases' barriers by 1.2 kJ/mol (1.4%) on average, and by at most 4. The forces leave out the grid's response. Adding it, on a finer grid, moved 34 structures' free energies by 0.3 kJ/mol on average (0.4% of a typical barrier), and by at most 3.", "separate_reactants": {"about": "The zero of every level is the cluster alone at 1 mol/L, and the etchant together with its waters at 1 mol/L, each in the continuum. That leaves out the coming together of Br⁻ and H₃O⁺ from a dilute bath, whose free energy is +25 kJ/mol by ωB97M-V at 1 mol/L, from three waters round each. The cluster's form has OH(Zn) and OH(Zn)(Zn) in place of the named form's O(Zn)(Zn) and OH₂(Zn), since none was found that is clearly lower by ωB97M-V. Its metal has taken up no more water there, so the other levels include any that it then binds.", "cluster": {"centre": "Zn6", "centre's_charge": 1.54, "centre's_neighbours": [{"atoms": "Zn6–O5", "group": "OH(Zn), which leaves", "length_ang": 2.0, "bond_order": 0.16, "charge": -1.17, "hydrogen_bonds_accepted": 0}, {"atoms": "Zn6–O7", "group": "OH", "length_ang": 1.952, "bond_order": 0.21, "charge": -1.08, "hydrogen_bonds_accepted": 1, "angle_from_the_leaving_atom": 105}, {"atoms": "Zn6–O8", "group": "OH₂", "length_ang": 2.078, "bond_order": 0.12, "charge": -0.81, "hydrogen_bonds_accepted": 0, "angle_from_the_leaving_atom": 111}, {"atoms": "Zn6–O9", "group": "OH", "length_ang": 1.949, "bond_order": 0.21, "charge": -1.08, "hydrogen_bonds_accepted": 1, "angle_from_the_leaving_atom": 101}], "highest_filled_eV": -10.229, "lowest_empty_eV": 0.43, "imaginary_modes_counted_as_real_per_cm": ["68i"]}, "etchant_with_its_waters": {"molecules": "Br⁻ + H₃O⁺ + 2 H₂O", "highest_filled_eV": -9.061}}, "mechanism": "binding first: the metal takes a new group, beside its waters or in place of one, and the bond breaks afterwards", "lowest_path_found": [{"point": "the reactants' complex", "molecules": "Zn₂H₁₅O₉⁺ + Br⁻ + H₂O", "free_energy_at_25_C_kJ_per_mol": {"ωB97M-V": -69.5, "PBE0-D3(BJ)": -54.1, "r²SCAN-D4": -61.7, "LC-ωPBE-D3(BJ)": -56.3, "ωB97M-V in C-PCM": -86.1}, "energy_without_thermal_terms_by_ωB97M-V_kJ_per_mol": -136.1, "centre": "Zn6", "centre's_charge": 1.54, "centre's_neighbours": [{"atoms": "Zn6–O5", "group": "OH(Zn), which leaves", "length_ang": 1.982, "bond_order": 0.17, "charge": -1.17, "hydrogen_bonds_accepted": 0}, {"atoms": "Zn6–O7", "group": "OH", "length_ang": 1.954, "bond_order": 0.2, "charge": -1.04, "hydrogen_bonds_accepted": 2, "angle_from_the_leaving_atom": 103}, {"atoms": "Zn6–O8", "group": "OH₂", "length_ang": 2.091, "bond_order": 0.12, "charge": -0.8, "hydrogen_bonds_accepted": 0, "angle_from_the_leaving_atom": 108}, {"atoms": "Zn6–O13", "group": "OH", "length_ang": 1.943, "bond_order": 0.22, "charge": -1.11, "hydrogen_bonds_accepted": 1, "angle_from_the_leaving_atom": 106}], "imaginary_modes_counted_as_real_per_cm": ["39i"]}, {"point": "saddle 1", "what": "Between the two ends of its descents, Zn6–Br10 forms.", "unstable_mode_per_cm": "56i", "that_mode_mostly_changes": ["Zn6–Br10"], "free_energy_at_25_C_kJ_per_mol": {"ωB97M-V": -57.4, "PBE0-D3(BJ)": -46.5, "r²SCAN-D4": -50.7, "LC-ωPBE-D3(BJ)": -45.9, "ωB97M-V in C-PCM": -79.1}, "energy_without_thermal_terms_by_ωB97M-V_kJ_per_mol": -126.3, "centre": "Zn6", "centre's_charge": 1.54, "centre's_neighbours": [{"atoms": "Zn6–O5", "group": "OH(Zn), which leaves", "length_ang": 1.998, "bond_order": 0.19, "charge": -1.16, "hydrogen_bonds_accepted": 0}, {"atoms": "Zn6–O4", "group": "OH₂", "length_ang": 2.209, "bond_order": 0.1, "charge": -0.82, "hydrogen_bonds_accepted": 0, "angle_from_the_leaving_atom": 89}, {"atoms": "Zn6–O7", "group": "OH₂", "length_ang": 2.077, "bond_order": 0.12, "charge": -0.86, "hydrogen_bonds_accepted": 0, "angle_from_the_leaving_atom": 108}, {"atoms": "Zn6–O8", "group": "OH₂", "length_ang": 2.106, "bond_order": 0.12, "charge": -0.81, "hydrogen_bonds_accepted": 0, "angle_from_the_leaving_atom": 152}, {"atoms": "Zn6–Br10", "group": "Br", "length_ang": 3.096, "bond_order": 0.07, "charge": -0.85, "hydrogen_bonds_accepted": 1, "angle_from_the_leaving_atom": 81}, {"atoms": "Zn6–O13", "group": "OH₂", "length_ang": 2.148, "bond_order": 0.11, "charge": -0.85, "hydrogen_bonds_accepted": 0, "angle_from_the_leaving_atom": 94}], "other_imaginary_modes_counted_as_real_per_cm": ["47i"]}, {"point": "intermediate 1", "what": "an intermediate with the bond whole, and a new group other than water on the metal", "molecules": "Zn₂H₁₃O₈Br + 2 H₂O", "free_energy_at_25_C_kJ_per_mol": {"ωB97M-V": -95.2, "PBE0-D3(BJ)": -85.2, "r²SCAN-D4": -93.8, "LC-ωPBE-D3(BJ)": -86.6, "ωB97M-V in C-PCM": -114.0}, "energy_without_thermal_terms_by_ωB97M-V_kJ_per_mol": -162.9, "centre": "Zn6", "centre's_charge": 1.48, "centre's_neighbours": [{"atoms": "Zn6–O5", "group": "OH(Zn), which leaves", "length_ang": 2.016, "bond_order": 0.14, "charge": -1.09, "hydrogen_bonds_accepted": 1}, {"atoms": "Zn6–O8", "group": "OH", "length_ang": 1.972, "bond_order": 0.18, "charge": -1.09, "hydrogen_bonds_accepted": 1, "angle_from_the_leaving_atom": 102}, {"atoms": "Zn6–Br10", "group": "Br", "length_ang": 2.435, "bond_order": 0.28, "charge": -0.81, "hydrogen_bonds_accepted": 0, "angle_from_the_leaving_atom": 113}, {"atoms": "Zn6–O12", "group": "OH", "length_ang": 1.987, "bond_order": 0.17, "charge": -1.03, "hydrogen_bonds_accepted": 2, "angle_from_the_leaving_atom": 97}]}, {"point": "saddle 2", "what": "Between the two ends of its descents, Zn6–O7 forms and Zn6–O5 breaks.", "unstable_mode_per_cm": "111i", "that_mode_mostly_changes": ["O5–Zn6"], "free_energy_at_25_C_kJ_per_mol": {"ωB97M-V": -50.4, "PBE0-D3(BJ)": -53.2, "r²SCAN-D4": -50.8, "LC-ωPBE-D3(BJ)": -47.6, "ωB97M-V in C-PCM": -72.3}, "energy_without_thermal_terms_by_ωB97M-V_kJ_per_mol": -120.8, "centre": "Zn6", "centre's_charge": 1.5, "centre's_neighbours": [{"atoms": "Zn6–O5", "group": "OH(Zn), which leaves", "length_ang": 2.546, "bond_order": 0.05, "charge": -1.1, "hydrogen_bonds_accepted": 1}, {"atoms": "Zn6–O7", "group": "OH₂", "length_ang": 2.105, "bond_order": 0.12, "charge": -0.85, "hydrogen_bonds_accepted": 0, "angle_from_the_leaving_atom": 64}, {"atoms": "Zn6–O8", "group": "OH", "length_ang": 1.949, "bond_order": 0.2, "charge": -1.01, "hydrogen_bonds_accepted": 2, "angle_from_the_leaving_atom": 90}, {"atoms": "Zn6–O9", "group": "OH₂", "length_ang": 2.071, "bond_order": 0.13, "charge": -0.83, "hydrogen_bonds_accepted": 0, "angle_from_the_leaving_atom": 79}, {"atoms": "Zn6–Br10", "group": "Br", "length_ang": 2.465, "bond_order": 0.26, "charge": -0.81, "hydrogen_bonds_accepted": 0, "angle_from_the_leaving_atom": 155}]}, {"point": "the products' complex", "molecules": "ZnH₆O₄ + ZnH₅O₃Br + 3 H₂O", "free_energy_at_25_C_kJ_per_mol": {"ωB97M-V": -74.4, "PBE0-D3(BJ)": -81.9, "r²SCAN-D4": -76.5, "LC-ωPBE-D3(BJ)": -75.5, "ωB97M-V in C-PCM": -92.4}, "energy_without_thermal_terms_by_ωB97M-V_kJ_per_mol": -145.3, "centre": "Zn6", "centre's_charge": 1.49, "centre's_neighbours": [{"atoms": "Zn6–O5", "group": "OH(Zn), which leaves", "length_ang": 3.783, "bond_order": 0, "charge": -1.0, "hydrogen_bonds_accepted": 2}, {"atoms": "Zn6–O7", "group": "OH₂", "length_ang": 2.032, "bond_order": 0.14, "charge": -0.87, "hydrogen_bonds_accepted": 0}, {"atoms": "Zn6–O8", "group": "OH", "length_ang": 1.958, "bond_order": 0.19, "charge": -1.01, "hydrogen_bonds_accepted": 2}, {"atoms": "Zn6–O9", "group": "OH₂", "length_ang": 2.051, "bond_order": 0.13, "charge": -0.86, "hydrogen_bonds_accepted": 0}, {"atoms": "Zn6–Br10", "group": "Br", "length_ang": 2.396, "bond_order": 0.3, "charge": -0.79, "hydrogen_bonds_accepted": 0}]}], "barrier": {"at_25_C_kJ_per_mol": {"ωB97M-V": 44.9, "PBE0-D3(BJ)": 32.0, "r²SCAN-D4": 43.1, "LC-ωPBE-D3(BJ)": 39.0, "ωB97M-V in C-PCM": 41.6}, "range_over_the_methods_kJ_per_mol": 12.9, "that_range_as_percent_of_ωB97M-V's_barrier": 29, "by_ωB97M-V_it_runs": "from intermediate 1 to saddle 2", "its_parts_by_ωB97M-V_kJ_per_mol": {"energy_in_a_vacuum": -1.5, "the_continuum": 43.6, "zero_point_energy": 0.5, "thermal_enthalpy": -3.9, "minus_T_times_entropy": 6.2}, "the_same_rise_by_the_structures'_B3LYP-D4_kJ_per_mol": 32.5}, "rates": [{"celsius": 25, "barrier_by_ωB97M-V_kJ_per_mol": 44.9, "log10_of_the_rate_per_second_with_1_mol_per_L_of_etchant_with_its_parts_together": {"ωB97M-V": 4.9, "PBE0-D3(BJ)": 7.2, "r²SCAN-D4": 5.2, "LC-ωPBE-D3(BJ)": 6.0, "ωB97M-V in C-PCM": 5.5}}, {"celsius": 80, "barrier_by_ωB97M-V_kJ_per_mol": 46.3, "log10_of_the_rate_per_second_with_1_mol_per_L_of_etchant_with_its_parts_together": {"ωB97M-V": 6.0, "PBE0-D3(BJ)": 7.9, "r²SCAN-D4": 6.3, "LC-ωPBE-D3(BJ)": 6.9, "ωB97M-V in C-PCM": 6.5}}], "another_path": {"mechanism": "binding first: the metal takes a new group, beside its waters or in place of one, and the bond breaks afterwards", "points": ["the reactants' complex", "saddle 1", "intermediate 1", {"point": "saddle 3", "what": "Between the two ends of its descents, H16 moves from O3 to O12 and H29 moves from O12 to O5.", "unstable_mode_per_cm": "854i", "that_mode_mostly_changes": ["O12–H16", "O3–H16"], "free_energy_at_25_C_kJ_per_mol": {"ωB97M-V": -51.9, "PBE0-D3(BJ)": -50.0, "r²SCAN-D4": -58.4, "LC-ωPBE-D3(BJ)": -47.2, "ωB97M-V in C-PCM": -61.3}, "energy_without_thermal_terms_by_ωB97M-V_kJ_per_mol": -106.5, "centre": "Zn6", "centre's_charge": 1.48, "centre's_neighbours": [{"atoms": "Zn6–O5", "group": "OH₂(Zn), which leaves", "length_ang": 2.108, "bond_order": 0.1, "charge": -0.87, "hydrogen_bonds_accepted": 0}, {"atoms": "Zn6–O7", "group": "OH", "length_ang": 1.956, "bond_order": 0.2, "charge": -1.08, "hydrogen_bonds_accepted": 1, "angle_from_the_leaving_atom": 96}, {"atoms": "Zn6–O9", "group": "OH", "length_ang": 1.957, "bond_order": 0.19, "charge": -1.03, "hydrogen_bonds_accepted": 2, "angle_from_the_leaving_atom": 96}, {"atoms": "Zn6–Br10", "group": "Br", "length_ang": 2.418, "bond_order": 0.29, "charge": -0.8, "hydrogen_bonds_accepted": 0, "angle_from_the_leaving_atom": 109}], "other_changing_bonds": [{"atoms": "O3–H16", "length_ang": 1.2, "bond_order": 0.44}, {"atoms": "O5–H29", "length_ang": 1.049, "bond_order": 0.61}, {"atoms": "O12–H16", "length_ang": 1.225, "bond_order": 0.42}, {"atoms": "O12–H29", "length_ang": 1.474, "bond_order": 0.23}]}, {"point": "intermediate 2", "what": "an intermediate with the bond whole, and a new group other than water on the metal", "molecules": "Zn₂H₉O₆Br + 4 H₂O", "free_energy_at_25_C_kJ_per_mol": {"ωB97M-V": -64.4, "PBE0-D3(BJ)": -73.6, "r²SCAN-D4": -67.7, "LC-ωPBE-D3(BJ)": -67.8, "ωB97M-V in C-PCM": -75.5}, "energy_without_thermal_terms_by_ωB97M-V_kJ_per_mol": -127.8, "centre": "Zn6", "centre's_charge": 1.48, "centre's_neighbours": [{"atoms": "Zn6–O5", "group": "OH₂(Zn), which leaves", "length_ang": 2.101, "bond_order": 0.1, "charge": -0.9, "hydrogen_bonds_accepted": 0}, {"atoms": "Zn6–O7", "group": "OH", "length_ang": 1.935, "bond_order": 0.21, "charge": -1.08, "hydrogen_bonds_accepted": 1, "angle_from_the_leaving_atom": 97}, {"atoms": "Zn6–O9", "group": "OH₂", "length_ang": 2.048, "bond_order": 0.13, "charge": -0.87, "hydrogen_bonds_accepted": 0, "angle_from_the_leaving_atom": 97}, {"atoms": "Zn6–Br10", "group": "Br", "length_ang": 2.381, "bond_order": 0.32, "charge": -0.78, "hydrogen_bonds_accepted": 0, "angle_from_the_leaving_atom": 113}]}, {"point": "held point 1", "what": "No lower saddle was found for this part, in which Zn6–O5 breaks. In its place this is the structure relaxed with O5–Zn6 held apart, from which DFT falls to the bonded side when it's let go.", "force_left_on_that_bond_eV_per_ang": 0.0, "free_energy_at_25_C_kJ_per_mol": {"ωB97M-V": -43.4, "PBE0-D3(BJ)": -38.5, "r²SCAN-D4": -41.3, "LC-ωPBE-D3(BJ)": -36.5, "ωB97M-V in C-PCM": -58.2}, "energy_without_thermal_terms_by_ωB97M-V_kJ_per_mol": -110.5, "centre": "Zn6", "centre's_charge": 1.5, "centre's_neighbours": [{"atoms": "Zn6–O5", "group": "OH₂(Zn), which leaves", "length_ang": 3.48, "bond_order": 0, "charge": -0.82, "hydrogen_bonds_accepted": 0}, {"atoms": "Zn6–O7", "group": "OH₂", "length_ang": 2.079, "bond_order": 0.13, "charge": -0.87, "hydrogen_bonds_accepted": 0, "angle_from_the_leaving_atom": 78}, {"atoms": "Zn6–O9", "group": "OH₂", "length_ang": 2.1, "bond_order": 0.13, "charge": -0.86, "hydrogen_bonds_accepted": 0, "angle_from_the_leaving_atom": 92}, {"atoms": "Zn6–Br10", "group": "Br", "length_ang": 2.438, "bond_order": 0.27, "charge": -0.81, "hydrogen_bonds_accepted": 0, "angle_from_the_leaving_atom": 163}, {"atoms": "Zn6–O11", "group": "OH₂", "length_ang": 2.103, "bond_order": 0.12, "charge": -0.84, "hydrogen_bonds_accepted": 0, "angle_from_the_leaving_atom": 65}, {"atoms": "Zn6–O13", "group": "OH₂", "length_ang": 2.177, "bond_order": 0.09, "charge": -0.8, "hydrogen_bonds_accepted": 0, "angle_from_the_leaving_atom": 62}]}, "the products' complex"], "barrier_at_25_C_kJ_per_mol": {"ωB97M-V": 51.9, "PBE0-D3(BJ)": 46.7, "r²SCAN-D4": 52.5, "LC-ωPBE-D3(BJ)": 50.1, "ωB97M-V in C-PCM": 55.8}}, "net_reaction": {"about": "That bond's reaction with the neutral reagent, between separate molecules in the continuum with no explicit water, each at 1 mol/L but for water, which is pure. The form of [OH][Zn](<-[OH2])(<-[OH2])[O][Zn]([OH])(<-[OH2])<-[OH2] that is used has OH(Zn) and OH(Zn)(Zn) in place of the named form's O(Zn)(Zn) and OH₂(Zn), since none was found that is clearly lower by ωB97M-V. Against eight measured equilibria, ωB97M-V's net reactions are 28 kJ/mol (109%) too favourable for the four in which HF replaces a borate's OH, and 6 (47%) off on average for the rest.", "smiles": "Br + [OH][Zn](<-[OH2])(<-[OH2])[O][Zn]([OH])(<-[OH2])<-[OH2] >> [OH][Zn](<-[OH2])(<-[OH2])[Br] + [OH][Zn]([OH])(<-[OH2])<-[OH2]", "free_energy_at_25_C_kJ_per_mol": {"ωB97M-V": -69.6, "PBE0-D3(BJ)": -64.2, "r²SCAN-D4": -56.0, "LC-ωPBE-D3(BJ)": -63.3, "CCSD(T)": -74.1, "ωB97M-V in C-PCM": -47.3}, "energy_without_thermal_terms_by_ωB97M-V_kJ_per_mol": -48.6}, "starts_in_the_search": 11117, "series": ["Zn(OH)(H₂O)₂ bound to a metal through O, in which what changes is the group that leaves", "Zn(OH)(H₂O)₂–OZn(OH)(H₂O)₂ with each etchant"], "structures_ang": {"the separate cluster": ["O -0.605 -3.624 -0.699", "Zn -0.295 -1.828 -0.171", "O -1.988 -0.972 0.653", "O 0.930 -1.546 1.468", "O 0.403 -0.329 -1.268", "Zn 0.330 1.320 -0.140", "O -1.556 1.515 0.321", "O 0.944 2.981 -1.228", "O 1.636 0.887 1.240", "H 0.027 -3.891 -1.382", "H -2.810 -1.234 0.212", "H -1.909 0.059 0.555", "H 1.707 -2.126 1.479", "H 1.834 2.918 -1.614", "H -1.686 2.044 1.121", "H -0.098 -0.233 -2.091", "H 0.359 3.230 -1.963", "H 1.492 1.397 2.049", "H 1.285 -0.569 1.457"], "the reactants' complex": ["O 0.700 -2.277 -0.121", "Zn -0.887 -0.883 0.221", "O -2.460 0.581 0.436", "O -0.469 0.056 -1.702", "O 0.314 0.208 1.436", "Zn 1.928 0.804 0.453", "O 1.180 1.945 -0.946", "O 3.109 1.922 1.768", "O -2.193 -2.208 -0.908", "Br -0.058 -2.884 -3.311", "O -1.181 2.879 -0.157", "O -1.641 -2.032 1.922", "O 2.864 -0.816 -0.071", "H 0.628 -2.622 -1.037", "H -3.173 0.460 -0.210", "H -2.045 1.463 0.215", "H -0.121 -0.603 -2.335", "H 0.220 0.778 -1.594", "H 1.810 2.419 -1.506", "H 2.807 2.836 1.903", "H 4.045 1.995 1.514", "H -2.988 -1.748 -1.224", "H -1.719 -2.493 -1.726", "H -0.179 0.966 1.780", "H -1.056 3.436 0.626", "H -0.258 2.615 -0.447", "H -1.722 -1.499 2.730", "H -2.522 -2.411 1.777", "H 1.587 -1.777 -0.097", "H 3.482 -1.109 0.614"], "saddle 1": ["O -0.425 0.113 -2.372", "Zn -0.548 1.482 -0.977", "O 0.956 2.561 -0.411", "O 0.317 -0.436 2.932", "O -1.245 0.590 0.641", "Zn -0.400 -1.188 0.983", "O 1.596 -1.072 0.421", "O -0.403 -3.125 1.811", "O -2.074 2.800 -1.602", "Br -3.359 -1.958 1.464", "O 1.977 1.324 1.631", "O 1.982 -0.906 -2.234", "O -0.948 -2.004 -0.926", "H -0.848 0.337 -3.212", "H 1.772 -1.026 -0.560", "H 1.609 2.661 -1.118", "H 0.888 0.326 2.668", "H -0.410 -0.050 3.444", "H 1.961 -0.237 0.803", "H 0.031 -3.171 2.679", "H -1.362 -3.246 1.985", "H -2.483 2.568 -2.452", "H -1.792 3.725 -1.696", "H -2.195 0.405 0.592", "H 2.791 1.756 1.927", "H 1.618 1.867 0.845", "H 1.094 -0.466 -2.408", "H 2.650 -0.236 -2.444", "H -1.906 -2.152 -0.832", "H -0.845 -1.241 -1.582"], "intermediate 1": ["O -1.837 2.479 1.286", "Zn -0.508 0.012 -0.923", "O 1.267 -1.161 -1.234", "O -1.605 -1.797 -0.571", "O -0.371 0.288 1.113", "Zn 1.527 0.283 1.791", "O -0.130 -3.112 1.240", "O 2.394 1.610 0.619", "O -2.287 1.251 -1.095", "Br 1.702 0.698 4.183", "O -0.865 -0.297 -3.059", "O 1.998 -1.556 1.203", "O 0.678 1.745 -1.267", "H -1.272 3.262 1.214", "H 1.670 -1.372 -0.323", "H 1.942 -0.654 -1.709", "H 0.708 -2.558 1.305", "H -1.666 -2.355 -1.361", "H -0.524 -3.092 2.125", "H 2.546 2.447 1.079", "H -0.872 -0.403 1.569", "H -2.286 1.818 -0.280", "H -1.099 -2.336 0.104", "H 0.156 2.556 -1.175", "H -0.078 -0.612 -3.533", "H -1.131 0.515 -3.521", "H 2.877 -1.874 1.453", "H -3.111 0.741 -1.059", "H 1.386 1.776 -0.512", "H -1.208 1.698 1.336"], "saddle 2": ["O -0.462 2.477 -1.767", "Zn -0.211 0.444 -1.573", "O 1.672 0.345 -0.727", "O -0.313 -0.534 -3.228", "O -1.398 -0.021 -0.112", "Zn -0.410 0.127 2.230", "O -2.219 1.161 1.927", "O 1.006 1.295 1.575", "O -0.126 -1.877 1.793", "Br -0.423 -0.109 4.683", "O -0.055 3.493 0.614", "O 1.539 -2.348 -0.242", "O 0.243 -2.984 -2.486", "H 0.147 2.901 -2.392", "H 1.822 -0.618 -0.570", "H 1.523 0.732 0.202", "H -2.983 0.769 2.379", "H 0.341 -0.218 -3.868", "H -2.202 0.789 0.984", "H 1.693 1.435 2.242", "H -1.742 -0.921 -0.204", "H 0.502 -2.078 1.039", "H 0.201 -2.376 2.558", "H -0.607 -3.425 -2.337", "H 0.354 2.681 1.051", "H -0.901 3.628 1.066", "H 1.062 -2.668 -1.062", "H 2.258 -2.977 -0.080", "H 0.010 -2.055 -2.818", "H -0.319 2.933 -0.877"], "the products' complex": ["O -0.026 1.560 -1.031", "Zn -0.010 -0.420 -1.629", "O 1.608 -1.252 -0.691", "O 0.338 -0.206 -3.519", "O -1.576 -1.255 -0.847", "Zn -0.079 -1.228 2.627", "O -1.120 -2.427 1.358", "O 1.618 -0.715 1.797", "O -1.136 0.525 2.492", "Br -0.059 -2.148 4.839", "O -3.013 0.396 0.625", "O 1.270 2.256 -3.335", "O 1.045 1.813 1.412", "H 0.470 2.044 -1.735", "H 1.656 -1.055 0.321", "H 2.449 -0.947 -1.067", "H -0.686 -3.280 1.202", "H 0.938 -0.889 -3.851", "H -1.293 -2.006 0.430", "H 2.392 -1.044 2.276", "H -2.073 -1.791 -1.481", "H -0.497 1.208 2.184", "H -1.867 0.507 1.804", "H 1.463 0.920 1.600", "H -2.525 -0.196 -0.022", "H -3.121 1.244 0.171", "H 0.788 2.833 -3.946", "H 0.963 1.320 -3.548", "H 1.655 2.496 1.727", "H 0.428 1.736 -0.164"], "saddle 3": ["O 0.014 0.582 -1.799", "Zn -0.209 1.242 0.190", "O 1.804 1.502 0.388", "O -2.263 0.950 0.046", "O 0.016 -0.903 0.938", "Zn -1.073 -2.338 -0.156", "O -2.823 -1.518 0.147", "O -0.521 1.780 2.298", "O -0.250 -1.960 -1.891", "Br -0.672 -4.530 0.783", "O 2.441 -2.298 -1.625", "O 2.504 -0.791 0.681", "O -0.532 3.319 -0.389", "H -0.101 -0.433 -1.905", "H 2.036 2.039 1.159", "H 2.254 0.403 0.567", "H -1.092 3.418 -1.176", "H -2.544 -0.052 0.080", "H -3.468 -1.783 -0.524", "H -1.323 2.304 2.454", "H -2.764 1.396 0.745", "H -0.735 -2.330 -2.642", "H 0.907 0.778 -2.121", "H 1.465 -2.234 -1.784", "H -0.231 -0.912 1.877", "H 2.567 -1.788 -0.791", "H 0.295 3.778 -0.609", "H 3.035 -0.939 1.477", "H 1.061 -0.991 0.907", "H 0.202 2.307 2.674"], "intermediate 2": ["O 1.088 0.470 -2.046", "Zn -0.206 1.078 -0.731", "O -0.230 2.683 0.308", "O -2.076 0.523 -1.351", "O 0.039 -0.535 0.627", "Zn -0.344 -2.370 -0.323", "O -2.148 -1.956 -0.885", "O 3.474 0.536 -0.879", "O 0.905 -2.072 -1.919", "Br 0.299 -4.242 1.000", "O -1.688 -0.141 2.518", "O -2.297 2.403 1.895", "O 2.513 -0.485 1.425", "H 0.996 0.886 -2.915", "H -0.235 3.474 -0.248", "H -1.509 2.594 1.291", "H -2.185 -0.503 -1.195", "H -2.780 0.959 -0.847", "H -2.440 -2.499 -1.630", "H 4.057 -0.075 -1.353", "H 2.613 0.535 -1.391", "H 1.794 -2.443 -1.804", "H 1.026 -1.059 -2.060", "H -2.471 -0.694 2.371", "H -0.614 -0.409 1.396", "H -2.208 3.013 2.641", "H 2.950 -0.102 0.616", "H -1.986 0.795 2.342", "H 0.979 -0.512 1.010", "H 2.683 0.150 2.137"], "held point 1": ["O 1.002 1.227 -1.387", "Zn -0.115 1.921 0.079", "O 0.931 3.229 1.074", "O -1.994 1.890 -0.398", "O -0.036 0.284 1.471", "Zn -1.041 -1.893 -1.051", "O -2.580 -0.494 -1.035", "O 2.631 -0.375 -0.070", "O -0.029 -0.792 -2.525", "Br -1.782 -3.884 -2.247", "O 0.822 -2.327 -0.177", "O 2.333 1.330 2.267", "O -1.769 -2.278 0.964", "H 1.376 1.918 -1.950", "H 0.381 3.734 1.690", "H 1.886 2.160 1.904", "H -2.989 -0.421 -1.911", "H -2.557 2.192 0.329", "H -2.343 0.483 -0.760", "H 2.697 0.058 0.804", "H 2.104 0.282 -0.615", "H -0.648 -0.488 -3.206", "H 0.386 0.064 -2.123", "H 1.275 -3.031 -0.665", "H -0.784 0.268 2.087", "H 1.497 -1.585 -0.100", "H -1.351 -3.043 1.391", "H 2.648 1.549 3.156", "H 0.769 0.472 2.010", "H -2.723 -2.453 0.995"]}, "run_times": ["search by a learned potential (OrbMol-v2) plus a model of solvation (30 atoms): 668 s on 32 vCPUs (Intel Xeon).", "convergence of saddles, with the descents to their ends, by B3LYP-D4 in C-PCM water, in PySCF, 7 runs (30 atoms): 679 to 1,806 s each on 16 vCPUs (AMD EPYC, Intel Xeon).", "relaxation of the lowest candidates by B3LYP-D4 in C-PCM water, in PySCF, 8 runs (30 atoms): 69 to 975 s each on 16 vCPUs (AMD EPYC, Intel Xeon).", "search by a learned potential (OrbMol-v2) plus a model of solvation, 9 runs (11 to 30 atoms): 84 to 1,967 s each on 16 vCPUs (AMD EPYC, Intel Xeon).", "vibrations by B3LYP-D4 in C-PCM water, in PySCF, 11 runs (30 atoms): 889 to 2,449 s each on 32 vCPUs (AMD EPYC, Intel Xeon).", "def2-TZVPD single points in PySCF, in four functionals in SMD water, and in ωB97M-V also in C-PCM and a vacuum, 14 runs (30 atoms): 805 to 1,192 s each on 8 vCPUs (AMD EPYC, Intel Xeon).", "relaxation of the lowest candidates by B3LYP-D4 in C-PCM water, in PySCF (19 atoms): 254 s on 8 vCPUs (AMD EPYC).", "vibrations by B3LYP-D4 in C-PCM water, in PySCF (19 atoms): 961 s on 16 vCPUs (AMD EPYC).", "relaxation of the lowest candidates by B3LYP-D4 in C-PCM water, in PySCF, 5 runs (2 to 11 atoms): 16 to 191 s each on 4 vCPUs (AMD EPYC).", "vibrations by B3LYP-D4 in C-PCM water, in PySCF, 4 runs (2 to 11 atoms): 7 to 271 s each on 4 vCPUs (AMD EPYC, Intel Xeon).", "search by a learned potential (OrbMol-v2) plus a model of solvation, 2 runs (2 to 10 atoms): 18 to 236 s each on 4 vCPUs (AMD EPYC, Intel Xeon).", "def2-TZVPD single points in PySCF, in four functionals in SMD water, and in ωB97M-V also in C-PCM and a vacuum, 5 runs (2 to 19 atoms): 16 to 429 s each on 4 vCPUs (AMD EPYC, Intel Xeon)."]}